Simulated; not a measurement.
{"formula": "ScZr2InB", "space_group": "P4/mmm", "property": "optical response and colour of a metal", "method": {"name": "r²SCAN", "program": "dft", "known_error": "In our tests on 21 metals, its reflectance near 633 nm missed the measured one by 4 percentage points in the median, but by 19 to 28 in copper, TiN and AuAl₂, and in an earlier test by 38 in VN."}, "notes": ["The spectrum is that of independent particles, without local fields or spin–orbit coupling. The free electrons' damping isn't calculated, but taken as 0.1 eV. The transitions between bands are smeared by 0.1 eV, and their lifetimes, which would smooth peaks and dips, are left out.", "A reflectance is a flat surface's at normal incidence, and the colour is that of its mirror reflection in daylight. They and ε are means over polarisations. The film is free-standing and has that mean ε, and the sunlight is AM1.5G. The sphere is far smaller than the wavelength, and a value for a range is a mean over photon energy.", "The lowest plasmon is taken as the first energy at which ε₁ rises through zero with an ε₂ under 2, or under 5 if that zero is sharp. The strongest peak of energy loss can lie far higher. Over 8 eV ε₁ often grazes zero, so the plasmon can be many eV wide, and another zero could have counted. Its energy hasn't been tested against measurement."], "values": {"unscreened_plasma_energy_of_free_electrons_eV": 2.87, "polarisation_of_plasmon_and_onset": "none, as they are those of the mean ε", "lowest_plasmon_eV": 14.63, "interband_onset_eV": null, "reflectance_percent": {"450 nm": 56, "550 nm": 51, "633 nm": 49, "650 nm": 50}, "permittivity_at_633_nm": {"ε1": 12, "ε2": 20}, "interband_ε2": {"0.5 eV": 1.3, "0.75 eV": 3.4, "1 eV": 9.8, "1.25 eV": 15, "1.5 eV": 18, "2 eV": 20, "3 eV": 19, "5 eV": 10}, "colour_CIELAB": {"L*": 77, "a*": 1, "b*": -5, "C*": 5}, "sunlight_absorbed_by_an_opaque_piece_percent": 51, "daylight_through_a_10_nm_film_percent": 19, "width_of_hyperbolic_range_eV": 0.0, "absorption_of_a_small_sphere_in_water_um2_per_um3": {"400 to 700 nm": 9.9, "700 to 1350 nm": 2.8}, "mean_interband_ε2_from_800_to_2500_nm": 9.9}, "structure": {"cell": {"a": 4.668, "c": 4.631}, "sites": [["Sc", "1a", 0, 0, 0], ["Zr", "2e", 0, 0.5, 0.5], ["In", "1c", 0.5, 0.5, 0], ["B", "1b", 0, 0, 0.5]], "relaxed_in": "r²SCAN", "starting_structure": "a calculated one from the Alexandria database"}, "ground_state": {"method": "r²SCAN", "program": "dft", "energy_above_hull_meV_per_atom": 58, "magnetic_order": "none"}, "notes_on_the_results": {"notes": ["The mean ε₁ first rises through zero at 0.57 eV, but with an ε₂ of 6.0 that is too damped to count as a plasmon. The lowest zero that is sharp, or has little loss, is the plasmon at 14.63 eV. By axis, the lowest plasmons are: none under 8 eV (a zero at 0.55 eV is too damped) across c and 0.60 eV along c.", "Up to 8 eV, the mean ε₂ of the transitions between bands has local peaks of 26 at 2.6 eV and 12 at 5.3 eV. It is already over 1 at 0.3 eV, the lowest energy that is looked at, so no onset is given. A clear window, in which it stays under 1 just above the plasmon, is looked for only where the plasmon lies under 5 eV.", "Between 0.5 and 5 eV, a small sphere of it in water absorbs with its most prominent peak at 4.45 eV, where its cross-section for each volume is 55 μm² per μm³ and ε is −1.4 + 7.3i for the polarisation that absorbs most. The sphere's plasmon needs ε₁ near −3.5 and a small ε₂.", "From 3.99 eV to 4.56 eV, ε₁ is negative for one polarisation and positive for another, and that is the widest of several such stretches. But to count as hyperbolic it has to be larger in size than ε₂ in both, and no such range is 0.05 eV wide. Within that stretch it comes nearest at 4.24 eV, where ε is −3.3 + 9.0i across c and 2.1 + 6.9i along c."]}, "run_times": {"this_property": ["r²SCAN single point with independent-particle optics (5 atoms, 588 k-points, 294-point k-mesh for the optics, 72 bands, k·p interpolation between the k-points): 40 s on 4 vCPUs (Intel Xeon)."]}}